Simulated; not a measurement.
{"formula": "OsGe2", "space_group": "C2/m", "property": "formation and cohesive energy", "units": {"formation energy": "eV per atom", "cohesive energy": "eV per atom"}, "notes": ["These energies are for 0 K, without zero-point motion, and without spin–orbit coupling unless their method names it.", "The starting structure is a calculated one from the Materials Project, with 6 atoms in the primitive cell.", "A method without structure_from relaxed the crystal itself. Its time sums all of its runs on this crystal, with any search of magnetic orders. A method with structure_from starts from that ground state, whose runs its time leaves out, and so does one with relaxed_again_from, which then relaxes the crystal by its own method. Runs on elements and free atoms, which many crystals share, are mostly left out too. Machines differ, so like runs' times can differ severalfold. K-points are counted before symmetry."], "calculated": {"learned potentials": [{"method": "MACE-MPA-0 (a learned potential that was trained on PBE), at its own relaxed structure and not DFT's", "program": "UPET 0.3.1; MACE 0.3.16; ASE 3.30", "values": {"formation energy": -0.092}, "vCPU_hours": 0.25, "longest_run": "The learned potentials MACE-MPA-0, PET-MAD, PET-OMat and PET-OMATPES, relaxation in each (40 atoms): 40 s on 4 vCPUs (AMD EPYC)", "time_is_shared_with": ["PET-MAD", "PET-OMATPES", "PET-OMat"]}, {"method": "PET-MAD (a learned potential that was trained on r²SCAN), at its own relaxed structure and not DFT's", "program": "UPET 0.3.1; MACE 0.3.16; ASE 3.30", "values": {"formation energy": -0.04}, "vCPU_hours": 0.25, "longest_run": "The learned potentials MACE-MPA-0, PET-MAD, PET-OMat and PET-OMATPES, relaxation in each (40 atoms): 40 s on 4 vCPUs (AMD EPYC)", "time_is_shared_with": ["PET-OMATPES", "PET-OMat", "MACE-MPA-0"]}, {"method": "PET-OMat (a learned potential that was trained on PBE), at its own relaxed structure and not DFT's", "program": "UPET 0.3.1; MACE 0.3.16; ASE 3.30", "values": {"formation energy": -0.083}, "vCPU_hours": 0.25, "longest_run": "The learned potentials MACE-MPA-0, PET-MAD, PET-OMat and PET-OMATPES, relaxation in each (40 atoms): 40 s on 4 vCPUs (AMD EPYC)", "time_is_shared_with": ["PET-MAD", "PET-OMATPES", "MACE-MPA-0"]}, {"method": "PET-OMATPES (a learned potential that was trained on r²SCAN), at its own relaxed structure and not DFT's", "program": "UPET 0.3.1; MACE 0.3.16; ASE 3.30", "values": {"formation energy": -0.069}, "vCPU_hours": 0.25, "longest_run": "The learned potentials MACE-MPA-0, PET-MAD, PET-OMat and PET-OMATPES, relaxation in each (40 atoms): 40 s on 4 vCPUs (AMD EPYC)", "time_is_shared_with": ["PET-MAD", "PET-OMat", "MACE-MPA-0"]}], "the local density approximation": [{"method": "LDA", "program": "our DFT code", "notes": ["Its PAW files were made for PBE, and in tests two programs' LDA formation energies typically differed by 0.01 eV per atom, and by 0.02 in oxides."], "values": {"formation energy": -0.129}, "vCPU_hours": 0.19, "longest_run": "Our DFT code, LDA single point with band energies (6 atoms, 525 k-points, bands at 2,243 k-points): 18 s on 16 vCPUs (AMD EPYC)"}], "GGAs": [{"method": "AM05", "program": "VASP 6.6.1", "values": {"formation energy": -0.127}}, {"method": "BLYP", "program": "our DFT code", "values": {"formation energy": 0.081}, "vCPU_hours": 0.14, "longest_run": "Our DFT code, BLYP relaxation (6 atoms, 450 k-points, 7 steps): 14 s on 4 vCPUs (AMD EPYC)"}, {"method": "PBE", "program": "VASP 6.6.1", "values": {"formation energy": -0.066}}, {"method": "PBE", "program": "our DFT code", "values": {"formation energy": -0.07}, "vCPU_hours": 0.22, "longest_run": "Our DFT code, PBE single point with band energies (6 atoms, 525 k-points, bands at 2,243 k-points): 19 s on 16 vCPUs (Intel Xeon)"}, {"method": "PBEsol", "program": "our DFT code", "values": {"formation energy": -0.132}, "vCPU_hours": 0.22, "longest_run": "Our DFT code, PBEsol single point with band energies (6 atoms, 525 k-points, bands at 2,243 k-points): 26 s on 16 vCPUs (Intel Xeon)"}, {"method": "PBEsol", "program": "VASP 6.6.1", "values": {"formation energy": -0.127}}, {"method": "revPBE", "program": "our DFT code", "values": {"formation energy": -0.051}, "vCPU_hours": 0.21, "longest_run": "Our DFT code, revPBE single point with band energies (6 atoms, 525 k-points, bands at 2,257 k-points): 20 s on 16 vCPUs (Intel Xeon)"}, {"method": "RPBE", "program": "our DFT code", "values": {"formation energy": -0.043}, "vCPU_hours": 0.18, "longest_run": "Our DFT code, RPBE single point with band energies (6 atoms, 525 k-points, bands at 2,257 k-points): 16 s on 16 vCPUs (AMD EPYC)"}], "GGAs with dispersion forces": [{"method": "BEEF-vdW", "program": "VASP 6.6.1", "values": {"formation energy": -0.02}}, {"method": "optB86b-vdW", "program": "VASP 6.6.1", "values": {"formation energy": -0.082}}, {"method": "optB88-vdW", "program": "VASP 6.6.1", "values": {"formation energy": -0.034}}, {"method": "PBE+D3", "program": "our DFT code", "values": {"formation energy": -0.133}, "vCPU_hours": 0.19, "longest_run": "Our DFT code, PBE+D3 relaxation (6 atoms, 450 k-points, 6 steps): 13 s on 4 vCPUs (AMD EPYC)"}, {"method": "rev-vdW-DF2", "program": "VASP 6.6.1", "values": {"formation energy": -0.061}}, {"method": "revPBE+D3", "program": "our DFT code", "values": {"formation energy": -0.175}, "vCPU_hours": 0.21, "longest_run": "Our DFT code, revPBE+D3 single point with band energies (6 atoms, 525 k-points, bands at 2,242 k-points): 20 s on 16 vCPUs (Intel Xeon)"}, {"method": "rVV10", "program": "VASP 6.6.1", "values": {"formation energy": 0.001}}, {"method": "vdW-DF-cx", "program": "VASP 6.6.1", "values": {"formation energy": -0.112}}, {"method": "vdW-DF2", "program": "VASP 6.6.1", "values": {"formation energy": 0.138}}, {"method": "vdW-DF3-opt2", "program": "VASP 6.6.1", "values": {"formation energy": -0.064}}, {"method": "BEEF-vdW, with its ensemble's spread", "program": "VASP 6.6.1", "relaxed_again_from": "r²SCAN", "uncertainty_of_the_calculation": {"formation energy": 0.11}, "values": {"formation energy": -0.02}}], "meta-GGAs": [{"method": "LAK", "program": "VASP 6.6.1", "values": {"formation energy": 0.014}}, {"method": "MS2", "program": "VASP 6.6.1", "values": {"formation energy": -0.127}}, {"method": "OFR2", "program": "VASP 6.6.1", "notes": ["In our tests this functional took one or more elements, which it isn't run on, to energies that seem too low by over 0.1 eV per atom. A compound could do the same."], "values": {"formation energy": -0.071}}, {"method": "revTPSS", "program": "VASP 6.6.1", "notes": ["In our tests this functional took one or more elements, which it isn't run on, to energies that seem too low by over 0.1 eV per atom. A compound could do the same."], "values": {"formation energy": -0.166}}, {"method": "r²SCAN", "program": "our DFT code", "values": {"formation energy": -0.058, "cohesive energy": 5.35}, "vCPU_hours": 0.32, "longest_run": "Our DFT code, r²SCAN single point (6 atoms, 1,080 k-points): 24 s on 4 vCPUs (AMD EPYC)"}, {"method": "r²SCAN", "program": "VASP 6.6.1", "values": {"formation energy": -0.059, "cohesive energy": 5.32}}, {"method": "r²SCAN", "program": "ABINIT 10.8.3", "values": {"formation energy": -0.06}}, {"method": "r²SCAN+D3", "program": "our DFT code", "values": {"formation energy": -0.087}, "vCPU_hours": 0.39, "longest_run": "Our DFT code, r²SCAN+D3 relaxation (6 atoms, 450 k-points, 6 steps): 35 s on 16 vCPUs (Intel Xeon)"}, {"method": "r²SCAN+D4", "program": "our DFT code", "values": {"formation energy": -0.078}, "vCPU_hours": 0.3, "longest_run": "Our DFT code, r²SCAN+D4 single point with band energies (6 atoms, 525 k-points, bands at 2,243 k-points): 28 s on 16 vCPUs (Intel Xeon)"}, {"method": "r²SCAN+rVV10", "program": "our DFT code", "values": {"formation energy": -0.075, "cohesive energy": 5.65}, "vCPU_hours": 0.38, "longest_run": "Our DFT code, r²SCAN+rVV10 single point with band energies (6 atoms, 525 k-points, bands at 637 k-points): 22 s on 16 vCPUs (AMD EPYC)"}, {"method": "r²SCAN-L", "program": "VASP 6.6.1", "notes": ["In our tests this functional took one or more elements, which it isn't run on, to energies that seem too low by over 0.1 eV per atom. A compound could do the same."], "values": {"formation energy": -0.019}}, {"method": "SCAN", "program": "VASP 6.6.1", "values": {"formation energy": -0.11}}, {"method": "r²SCAN+rVV10, corrected for spin–orbit coupling", "program": "our DFT code", "structure_from": "r²SCAN+rVV10", "spin_orbit_shift_from": {"formation energy": "r²SCAN+rVV10+SOC in our DFT code", "cohesive energy": "r²SCAN+rVV10+SOC in our DFT code"}, "values": {"formation energy": -0.057}, "vCPU_hours": 0.25, "longest_run": "Our DFT code, r²SCAN+rVV10+SOC single point with density of states (6 atoms, 225 k-points, 1,800-point k-mesh for the density of states): 51 s on 16 vCPUs (AMD EPYC)"}, {"method": "r²SCAN, corrected for spin–orbit coupling", "program": "our DFT code", "structure_from": "r²SCAN", "spin_orbit_shift_from": {"formation energy": "r²SCAN+SOC in our DFT code", "cohesive energy": "r²SCAN+SOC in our DFT code"}, "values": {"formation energy": -0.04}, "vCPU_hours": 0.34, "longest_run": "Our DFT code, r²SCAN+SOC single point with density of states (6 atoms, 225 k-points, 1,800-point k-mesh for the density of states): 69 s on 16 vCPUs (AMD EPYC)"}], "hybrid functionals": [{"method": "B3LYP", "program": "our DFT code", "values": {"formation energy": -0.016}, "vCPU_hours": 1.3, "longest_run": "Our DFT code, B3LYP single point (6 atoms, 135 k-points, spin-polarised): 78 s on 16 vCPUs (Intel Xeon)"}, {"method": "HSE06", "program": "our DFT code", "values": {"formation energy": -0.169}, "vCPU_hours": 1.9, "longest_run": "Our DFT code, HSE06 single point (6 atoms, 135 k-points, spin-polarised): 3.0 min on 16 vCPUs (Intel Xeon)"}, {"method": "HSE06", "program": "VASP 6.6.1", "values": {"formation energy": -0.161}}, {"method": "HSE06+D3", "program": "our DFT code", "values": {"formation energy": -0.242}, "vCPU_hours": 1.5, "longest_run": "Our DFT code, HSE06+D3 relaxation (6 atoms, 135 k-points, 7 steps): 73 s on 16 vCPUs (Intel Xeon)"}, {"method": "HSEsol", "program": "our DFT code", "values": {"formation energy": -0.198}, "vCPU_hours": 4.4, "longest_run": "Our DFT code, HSEsol relaxation (6 atoms, 135 k-points, 6 steps): 3.1 min on 16 vCPUs (Intel Xeon)"}, {"method": "PBE0", "program": "our DFT code", "values": {"formation energy": -0.187}, "vCPU_hours": 1.6, "longest_run": "Our DFT code, PBE0 single point (6 atoms, 135 k-points, spin-polarised): 2.7 min on 16 vCPUs (AMD EPYC)"}, {"method": "r²SCAN0", "program": "our DFT code", "values": {"formation energy": -0.181}, "vCPU_hours": 1.4, "longest_run": "Our DFT code, r²SCAN0 single point (6 atoms, 135 k-points, spin-polarised): 82 s on 16 vCPUs (AMD EPYC)"}, {"method": "r²SCANh", "program": "our DFT code", "values": {"formation energy": -0.106}, "vCPU_hours": 1.5, "longest_run": "Our DFT code, r²SCANh single point (6 atoms, 135 k-points, spin-polarised): 1.7 min on 16 vCPUs (AMD EPYC)"}, {"method": "HSE06, corrected for spin–orbit coupling", "program": "our DFT code", "structure_from": "HSE06", "spin_orbit_shift_from": {"formation energy": "r²SCAN+SOC in our DFT code"}, "values": {"formation energy": -0.151}, "vCPU_hours": 2.7, "longest_run": "Our DFT code, HSE06+SOC single point with band energies (6 atoms, 180 k-points, bands at 17 k-points): 2.9 min on 16 vCPUs (AMD EPYC)"}], "the RPA": [{"method": "RPA", "program": "VASP 6.6.1", "structure_from": "r²SCAN", "uncertainty_of_the_calculation": {"formation energy": 0.03, "cohesive energy": 0.21}, "notes": ["The RPA's orbitals, r²SCAN's and not PBEsol's, were chosen here partly because they matched measured energies and volumes slightly better, in tests that may have included this crystal."], "values": {"formation energy": -0.07, "cohesive energy": 5.54}}]}, "without_a_value": [{"methods": ["AFQMC on cohesion, on r²SCAN in our DFT code"], "why": "Our set-up doesn't run it: As it's set up here, AFQMC walks closed shells at one k-point, so it takes only an insulator without moments, and this crystal isn't one."}, {"methods": ["diffusion Monte Carlo on cohesion, on r²SCAN in our DFT code"], "why": "Our set-up doesn't run it: This tool has no energy for a free atom of Os."}]}